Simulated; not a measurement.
{"series": "Sn on Ga's site in different crystals", "what_changes": "the host, in order of its band gap", "about": "These values are gathered from the members' own records, and the series may have further members that aren't given here. A pair of members is compared in the methods that have both. The methods disagree on it if two put it in opposite orders, each by more than any stated margin, and it's otherwise too close to tell if one is within that margin. Signs are counted likewise. A percentage is null where the mean size is within the margin. Agreement between methods doesn't show that they're right.", "quantities": [{"quantity": "the donor level, at which it stops being positive, in eV below the conduction-band bottom", "methods_and_checks": ["Each member is one guest atom in a supercell at one k-point, corrected for the cell's size, and usually by a larger cell in r²SCAN, which in narrow gaps has four. With VASP its structures were searched for in PBEsol and relaxed in r²SCAN, with rVV10 where that is named. The hybrids HSE06 and DD-RSH-CAM, in our DFT code, start mainly from those and from each other's, and r²SCAN's levels are set against HSE06's band edges, so the three aren't independent. Spin–orbit coupling is left out. Where an element has several sites, members may be on different ones. A value that isn't settled is left out, and the members' own records have further doubts. On 104 measured levels r²SCAN was 14% of the gap off on average, which passed our mark. It missed on 3d metals on a site and in Ge. On 105 measured levels HSE06 was 13% of the gap off on average, which passed our mark. It missed on 3d metals on a site, on interstitials and in Ge. On 98 measured levels DD-RSH-CAM was 16% of the gap off on average, which passed our mark. It missed on 3d metals on a site, on interstitials, in Ge, on single acceptors, on interstitial hydrogen and on 3d metals. The tests of the method as it's run here weren't blind: the calculation, and our rules for which values count, were refined after results on those cases had been seen, though nothing was fitted to them. In earlier blind tests against measurement, all three passed our mark on hydrogen and missed it on single donors, and r²SCAN passed it on 3d metals and missed it on single acceptors. A level in the gap is never negative, so the tally of signs says nothing here."], "members": [{"member": "GaSb (F-43m)", "note": "A hydrogen-like model gives it in each method.", "r²SCAN+rVV10": 0.0, "HSE06": 0.0, "DD-RSH-CAM": 0.0}, {"member": "GaAlSb2 (P-4m2)", "note": "A hydrogen-like model gives it in each method.", "r²SCAN+rVV10": 0.01, "HSE06": 0.01, "DD-RSH-CAM": 0.01}, {"member": "GaAs (F-43m)", "note": "A hydrogen-like model gives it in each method.", "r²SCAN": 0.01, "HSE06": 0.0, "DD-RSH-CAM": 0.0}, {"member": "Ga7AlAs8 (F-43m)", "note": "A hydrogen-like model gives it in each method.", "r²SCAN": 0.01, "HSE06": 0.0, "DD-RSH-CAM": 0.0}, {"member": "Ga3AlAs4 (P-43m)", "note": "A hydrogen-like model gives it in r²SCAN and HSE06. A spread carrier makes it less sure in DD-RSH-CAM.", "r²SCAN": 0.01, "HSE06": 0.0, "DD-RSH-CAM": 0.02}, {"member": "GaAlAs2 (P-4m2)", "note": "A hydrogen-like model gives it in HSE06. It isn't settled in r²SCAN. It has no larger supercell.", "HSE06": 0.02, "DD-RSH-CAM": 0.1}, {"member": "ZnInGaO4 (R3m)", "note": "A hydrogen-like model gives it in each method.", "r²SCAN": 0.03, "HSE06": 0.03, "DD-RSH-CAM": 0.03}, {"member": "GaP (F-43m)", "note": "It isn't settled in r²SCAN.", "HSE06": 0.08, "DD-RSH-CAM": 0.1}, {"member": "Ga3AlP4 (P-43m)", "note": "A hydrogen-like model gives it in r²SCAN. A spread carrier makes it less sure in HSE06. It isn't settled in DD-RSH-CAM.", "r²SCAN": 0.04, "HSE06": 0.15}, {"member": "GaAl3P4 (P-43m)", "note": "A hydrogen-like model gives it in r²SCAN and HSE06. It isn't settled in DD-RSH-CAM.", "r²SCAN": 0.15, "HSE06": 0.15}, {"member": "GaN (P6_3mc)", "note": "A hydrogen-like model gives it in each method.", "r²SCAN": 0.03, "HSE06": 0.03, "DD-RSH-CAM": 0.03}, {"member": "Ga2O3 (C2/m)", "note": "A hydrogen-like model gives it in each method.", "r²SCAN": 0.03, "HSE06": 0.03, "DD-RSH-CAM": 0.03}, {"member": "Ga2O3 (R-3c)", "note": "A hydrogen-like model gives it in each method.", "r²SCAN": 0.02, "HSE06": 0.02, "DD-RSH-CAM": 0.02}, {"member": "GaAl7N8 (Cm)", "note": "It is (+1/−1) in HSE06 and DD-RSH-CAM. It isn't settled in r²SCAN.", "HSE06": 0.74, "DD-RSH-CAM": 0.87}], "agreement": {"margin": 0.05, "all methods": {"on_each_member's_sign": {"agree": 3, "disagree": 0, "too_close_to_tell": 11}, "on_each_pair's_order": {"agree": 24, "disagree": 0, "too_close_to_tell": 57}}, "DD-RSH-CAM against HSE06": {"on_each_member's_sign": {"agree": 2, "disagree": 0, "too_close_to_tell": 10}, "on_each_pair's_order": {"agree": 17, "disagree": 0, "too_close_to_tell": 49}, "mean_difference": 0.0208, "mean_absolute_difference_as_percent_of_the_mean_size": 26.0, "mean_absolute_difference_in_changes_between_members_as_percent_of_their_mean_size": 25.8}, "r²SCAN against HSE06": {"on_each_member's_sign": {"agree": 1, "disagree": 0, "too_close_to_tell": 8}, "on_each_pair's_order": {"agree": 7, "disagree": 0, "too_close_to_tell": 29}, "mean_difference": -0.00889, "mean_absolute_difference_as_percent_of_the_mean_size": null, "mean_absolute_difference_in_changes_between_members_as_percent_of_their_mean_size": 47.3}, "r²SCAN+rVV10 against HSE06": {"on_each_member's_sign": {"agree": 0, "disagree": 0, "too_close_to_tell": 2}, "on_each_pair's_order": {"agree": 0, "disagree": 0, "too_close_to_tell": 1}, "mean_difference": 0.0, "mean_absolute_difference_as_percent_of_the_mean_size": null, "mean_absolute_difference_in_changes_between_members_as_percent_of_their_mean_size": null}}}, {"quantity": "the acceptor level, at which it turns negative, in eV above the valence-band top", "methods_and_checks": ["Each member is one guest atom in a supercell at one k-point, corrected for the cell's size, and usually by a larger cell in r²SCAN, which in narrow gaps has four. With VASP its structures were searched for in PBEsol and relaxed in r²SCAN, with rVV10 where that is named. The hybrids HSE06 and DD-RSH-CAM, in our DFT code, start mainly from those and from each other's, and r²SCAN's levels are set against HSE06's band edges, so the three aren't independent. Spin–orbit coupling is left out. Where an element has several sites, members may be on different ones. A value that isn't settled is left out, and the members' own records have further doubts. On 104 measured levels r²SCAN was 14% of the gap off on average, which passed our mark. It missed on 3d metals on a site and in Ge. On 105 measured levels HSE06 was 13% of the gap off on average, which passed our mark. It missed on 3d metals on a site, on interstitials and in Ge. On 98 measured levels DD-RSH-CAM was 16% of the gap off on average, which passed our mark. It missed on 3d metals on a site, on interstitials, in Ge, on single acceptors, on interstitial hydrogen and on 3d metals. The tests of the method as it's run here weren't blind: the calculation, and our rules for which values count, were refined after results on those cases had been seen, though nothing was fitted to them. In earlier blind tests against measurement, all three passed our mark on hydrogen and missed it on single donors, and r²SCAN passed it on 3d metals and missed it on single acceptors. A level in the gap is never negative, so the tally of signs says nothing here."], "members": [{"member": "GaSb (F-43m)", "note": "None was found in each method."}, {"member": "GaAlSb2 (P-4m2)", "note": "None was found in each method."}, {"member": "GaAs (F-43m)", "note": "None was found in each method."}, {"member": "Ga7AlAs8 (F-43m)", "note": "None was found in each method."}, {"member": "Ga3AlAs4 (P-43m)", "note": "None was found in each method."}, {"member": "GaAlAs2 (P-4m2)", "note": "None is counted, though there may be one, in r²SCAN and HSE06. It has no larger supercell.", "DD-RSH-CAM": 2.0}, {"member": "ZnInGaO4 (R3m)", "note": "None is counted, though there may be one, in each method."}, {"member": "GaP (F-43m)", "note": "None is counted, though there may be one, in r²SCAN and HSE06.", "DD-RSH-CAM": 2.27}, {"member": "Ga3AlP4 (P-43m)", "note": "None is counted, though there may be one, in r²SCAN and HSE06. It isn't settled in DD-RSH-CAM."}, {"member": "GaAl3P4 (P-43m)", "note": "None was found in r²SCAN and HSE06. It isn't settled in DD-RSH-CAM."}, {"member": "GaN (P6_3mc)", "note": "None was found in each method."}, {"member": "Ga2O3 (C2/m)", "note": "None was found in each method."}, {"member": "Ga2O3 (R-3c)", "note": "None was found in each method."}, {"member": "GaAl7N8 (Cm)", "note": "It is (+1/−1) in HSE06 and DD-RSH-CAM. It isn't settled in r²SCAN.", "HSE06": 4.49, "DD-RSH-CAM": 5.12}]}, {"quantity": "formation energy from the elements at 0 K, with the Fermi level in mid-gap, in eV", "methods_and_checks": ["The guest comes from its element at 0 K, and any atom that it replaces returns to its own, so no compound limits their chemical potentials. The Fermi level is in the middle of HSE06's gap, and each method has its own lowest charge there. The elements have r²SCAN's structures and magnetic orders in each method, but for weak moments and moves worth under 0.05 eV, and any change that r²SCAN found in a larger supercell is added in each. Unless it's noted otherwise, the r²SCAN and rev-vdW-DF2 values are VASP's, shifted by our DFT code's difference from it on single points in r²SCAN. The HSE06 value comes from the same code and supercells as its levels, with no dispersion forces. The rev-vdW-DF2 value comes from single points in VASP on r²SCAN's structures and spins, at each charge within 0.5 eV of the lowest in r²SCAN. HSE06's and rev-vdW-DF2's formation energies haven't been checked against measurements."], "members": [{"member": "GaSb (F-43m)", "r²SCAN+rVV10": 0.78, "HSE06": 0.89, "rev-vdW-DF2": 0.8}, {"member": "GaAlSb2 (P-4m2)", "r²SCAN+rVV10": 0.67, "HSE06": 0.79, "rev-vdW-DF2": 0.7}, {"member": "GaAs (F-43m)", "r²SCAN": 1.03, "HSE06": 1.01, "rev-vdW-DF2": 0.97}, {"member": "Ga7AlAs8 (F-43m)", "r²SCAN": 1.0, "HSE06": 0.99, "rev-vdW-DF2": 0.94}, {"member": "Ga3AlAs4 (P-43m)", "r²SCAN": 1.05, "HSE06": 1.04, "rev-vdW-DF2": 1.01}, {"member": "GaAlAs2 (P-4m2)", "note": "It has no larger supercell.", "r²SCAN": 1.03, "HSE06": 1.03, "rev-vdW-DF2": 0.98}, {"member": "ZnInGaO4 (R3m)", "r²SCAN": 0.5, "HSE06": 0.59, "rev-vdW-DF2": 0.56}, {"member": "GaP (F-43m)", "r²SCAN": 1.43, "HSE06": 1.42, "rev-vdW-DF2": 1.39}, {"member": "Ga3AlP4 (P-43m)", "r²SCAN": 1.28, "HSE06": 1.27, "rev-vdW-DF2": 1.24}, {"member": "GaAl3P4 (P-43m)", "r²SCAN": 1.01, "HSE06": 1.01, "rev-vdW-DF2": 0.97}, {"member": "GaN (P6_3mc)", "r²SCAN": 1.53, "HSE06": 1.56, "rev-vdW-DF2": 1.53}, {"member": "Ga2O3 (C2/m)", "r²SCAN": 0.17, "HSE06": 0.27, "rev-vdW-DF2": 0.24}, {"member": "Ga2O3 (R-3c)", "r²SCAN": 0.44, "HSE06": 0.54, "rev-vdW-DF2": 0.52}, {"member": "GaAl7N8 (Cm)", "r²SCAN": 2.21, "HSE06": 2.27, "rev-vdW-DF2": 2.21}], "agreement": {"margin": 0.1, "all methods": {"on_each_member's_sign": {"agree": 14, "disagree": 0}, "on_each_pair's_order": {"agree": 77, "disagree": 0, "too_close_to_tell": 14}}, "rev-vdW-DF2 against HSE06": {"on_each_member's_sign": {"agree": 14, "disagree": 0}, "on_each_pair's_order": {"agree": 78, "disagree": 0, "too_close_to_tell": 13}, "mean_difference": -0.0443, "mean_absolute_difference_as_percent_of_the_mean_size": 4.2, "mean_absolute_difference_in_changes_between_members_as_percent_of_their_mean_size": 4.3}, "r²SCAN against HSE06": {"on_each_member's_sign": {"agree": 12, "disagree": 0}, "on_each_pair's_order": {"agree": 54, "disagree": 0, "too_close_to_tell": 12}, "mean_difference": -0.0267, "mean_absolute_difference_as_percent_of_the_mean_size": 3.4, "mean_absolute_difference_in_changes_between_members_as_percent_of_their_mean_size": 9.0}, "r²SCAN+rVV10 against HSE06": {"on_each_member's_sign": {"agree": 2, "disagree": 0}, "on_each_pair's_order": {"agree": 0, "disagree": 0, "too_close_to_tell": 1}, "mean_difference": -0.115, "mean_absolute_difference_as_percent_of_the_mean_size": 13.7, "mean_absolute_difference_in_changes_between_members_as_percent_of_their_mean_size": null}}}]}